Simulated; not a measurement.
{"formula": "Mo2CrB2", "space_group": "Immm", "property": "Bader charges", "method": {"name": "r²SCAN, with Bader's analysis of the density", "program": "our DFT code", "known_error": "In our tests on over 100 crystals, our DFT code's and VASP's mean charges of an element differed by 0.01 e in the median, and by about 0.3 e at most, in perchlorates, where our DFT code's match a calculation with all the electrons."}, "notes": ["A Bader charge is not an oxidation state: in a salt it's usually smaller, and in an alloy it also counts how the atoms share the space.", "Our own script averages the atoms' charges, and gives any maximum of the density on a bond between two like atoms of a non-metal or metalloid to those atoms.", "Electrons between the atoms, as in an electride, count as an atom's unless the density has a maximum there.", "The remaining notes are on the crystal's structure and ground state.", "r²SCAN puts the magnetic metals Cr, Fe and Co too low in energy beside many of their compounds, so one that has been made can seem unstable, most of all where that element is among its competing phases."], "caution": "The crystal's structure or ground state is in some doubt; see the notes after the results.", "values": {"mean_charges_e": {"Mo": 0.67, "Cr": 0.53, "B": -0.94}, "mean_basin_volumes_Å3": {"Mo": 12.9, "Cr": 9.4, "B": 8.7}}, "structure": {"cell": {"a": 3.07, "b": 4.754, "c": 7.209}, "sites": [["Mo", "4i", 0, 0, 0.2936], ["Cr", "2b", 0, 0.5, 0.5], ["B", "4g", 0, 0.3091, 0]], "relaxed_in": "r²SCAN", "starting_structure": "a calculated one from the Alexandria database"}, "ground_state": {"method": "r²SCAN", "program": "our DFT code", "energy_above_hull_meV_per_atom": 50, "magnetic_order": "ferromagnetic", "kind_of_order_is_decided_in_this_method": false}, "notes_on_the_results": {"notes": ["The remaining notes are on the crystal's structure and ground state.", "The crystal lies 50 meV per atom above another structure of this formula, one from the Materials Project in space group P4/mbm.", "The magnetic order is undecided, since the lowest states are too close to rank with confidence. DFT often gives a metal weak moments that the real one lacks, so this one's may not be real."]}, "run_times": {"this_property": ["Our DFT code, r²SCAN single point with Bader charges (5 atoms, 1,728 k-points, spin-polarised): 2.1 min on 4 vCPUs (Intel Xeon)."]}}